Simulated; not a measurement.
{"formula": "CrPd2Pt", "space_group": "P4/mmm", "property": "plasma frequency and Fermi velocity", "method": {"name": "r²SCAN", "program": "The DFT code and BoltzTraP2 26.3.1", "known_error": "In our tests on 28 metals, its plasma frequencies missed the measured ones by 13% in the median and were mostly too high, most of all in the magnets Fe and FeSn, at 1.7 and 2.6 times the measured."}, "notes": ["BoltzTraP2 interpolated the bands from 7200 irreducible k-points. The sums over the Fermi surface are at 300 K, without spin–orbit coupling. The plasma frequency is Drude's, unscreened. All electrons are taken to have one mean free path λ, which isn't calculated. Correlations that make electrons heavier are left out.", "These are the figures of the magnetic order that is given, and can change much with that order.", "The remaining notes are on the crystal's structure and ground state.", "r²SCAN puts the magnetic metals Cr, Fe and Co too low in energy beside many of their compounds, so one that has been made can seem unstable, most of all where that element is among its competing phases.", "r²SCAN can give a metal moments that are too large, or that the real one lacks, and can choose the wrong order."], "values": {"plasma_frequency_eV": 5.17, "rms_fermi_velocity_1e5_m_per_s": 3.51, "resistivity_times_mean_free_path_1e-16_ohm_m2": 7.38, "lowest_plasma_frequency_eV": 5.06, "highest_plasma_frequency_eV": 5.38, "resistivity_times_mean_free_path_along_best_axis_1e-16_ohm_m2": 6.7, "resistivity_times_mean_free_path_along_worst_axis_1e-16_ohm_m2": 7.77}, "structure": {"cell": {"a": 3.898, "c": 3.894}, "sites": [["Cr", "1a", 0, 0, 0], ["Pd", "2e", 0, 0.5, 0.5], ["Pt", "1c", 0.5, 0.5, 0]], "relaxed_in": "r²SCAN", "starting_structure": "a calculated one from the Alexandria database"}, "ground_state": {"method": "r²SCAN", "program": "dft", "energy_above_hull_meV_per_atom": 12, "magnetic_order": "antiferromagnetic"}, "notes_on_the_results": {"notes": ["The plasma frequency is 5.06 eV in the ab plane and 5.38 along c, with a root mean square of 5.17. On their own k-mesh, these sums have 1.23 states per eV and atom at the Fermi level.", "The resistivity times λ is 7.77 × 10⁻¹⁶ Ω m² in the ab plane and 6.70 along c, with a harmonic mean of 7.38."]}, "run_times": {"this_property": ["r²SCAN single point with band energies, 29 runs (8 atoms, 9×9×9 k-mesh, spin-polarised): from 9 s (bands at 66 k-points) to 29 s (bands at 320 k-points) on 16 vCPUs (AMD EPYC), summing to 11 min.", "BoltzTraP2, band interpolation and Boltzmann transport, 5 runs (8 atoms, 30 bands): from 13 s (163 irreducible k-points) to 1.8 min (2,601 irreducible k-points) on 4 vCPUs (AMD EPYC), summing to 3.2 min.", "BoltzTraP2, band interpolation and Boltzmann transport (8 atoms, 30 bands, 7,200 irreducible k-points): 6.1 min on 32 vCPUs (AMD EPYC).", "Together these used 6.3 vCPU-hours."]}}